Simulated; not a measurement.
{"formula": "CeNdN2", "space_group": "R-3m", "property": "electric field gradients and quadrupole couplings", "method": {"name": "r²SCAN", "program": "our DFT code", "known_error": "In our tests on 74 crystals, none a known magnet or with a U, 83 quadrupole couplings lay typically 10% from the measured ones, but small ones can be far off, and in four salts with nearly degenerate d orbitals Fe's Mössbauer splittings were mostly 1.6 to 3 times too large."}, "notes": ["The gradients are for atoms at rest. Vzz is the tensor's principal value of largest size. A coupling is the size of eQVzz/h, for the isotope's tabulated quadrupole moment Q (Stone, IAEA, INDC(NDS)-0833, 2021).", "Spin–orbit coupling is left out, which can move the gradients at and beside Ce. In our tests it moved some heavy elements' by next to nothing, and Bi's in Bi₂Se₃ by over half.", "The gradients are those of the magnetic state, whose order, uneven filling of the orbitals or slight distortion can give a site a gradient or an asymmetry that the structure's symmetry forbids. Where it makes a site's atoms differ, the largest is given. An NQR line leaves out the hyperfine field of that order, which would split it.", "In our tests on five metals of lanthanides with 4f in the core, each relaxed in both codes, our DFT code's and VASP's gradients at atoms other than the lanthanide and Pt differed by up to a quarter, and small ones and their asymmetries by more.", "Any hyperfine field from the 4f moments of Nd is left out.", "The remaining notes are on the crystal's structure and ground state.", "Nd is calculated as trivalent, with its 4f electrons held in the core, so their moment and levels are left out. Its PAW file is pslibrary's, regenerated with an added f projector that was set by agreement with VASP.", "r²SCAN leaves the 4f electron of trivalent Ce at the Fermi level, which can make an insulator a metal. A partly filled 4f shell has several states in r²SCAN, and a calculation can end in one that is up to 0.1 eV per atom above the lowest.", "r²SCAN can give a metal moments that are too large, or that the real one lacks, and can choose the wrong order."], "caution": "The crystal's structure or ground state is in some doubt; see the notes after the results.", "values": {"sites": {"Ce": {"Vzz_1e21_V_per_m2": null}, "Nd": {"Vzz_1e21_V_per_m2": null}, "N": {"Vzz_1e21_V_per_m2": 0.17, "asymmetry": 0.0, "Vzz_axis": "along c", "isotope": "14N", "quadrupole_coupling_size_MHz": 0.086, "highest_NQR_line_MHz": 0.064}}}, "structure": {"cell": {"a": 3.609, "c": 17.702}, "sites": [["Ce", "3a", 0, 0, 0], ["Nd", "3b", 0, 0, 0.5], ["N", "6c", 0, 0, 0.2539]], "relaxed_in": "r²SCAN", "starting_structure": "a calculated one from the Materials Project"}, "ground_state": {"method": "r²SCAN", "program": "our DFT code", "energy_above_hull_meV_per_atom": 0, "magnetic_order_without_the_4f_moments_of_Nd": "antiferromagnetic", "kind_of_order_is_decided_in_this_method": false}, "notes_on_the_results": {"notes": ["In 10²¹ V/m², Vzz comes out as +3.78 (asymmetry 0.00) at Ce. That isn't given as a value, since the f shell may be partly filled, and this calculation can't be relied on for which of its orbitals are filled.", "In 10²¹ V/m², Vzz comes out as −3.48 (asymmetry 0.00) at Nd. That isn't given as a value, since the 4f electrons are frozen as a round shell, which leaves out their own gradient.", "By Löwdin's projections, N's p orbital along the axis of Vzz holds 1.37 electrons, and the two across it 1.38 each on average. These counts move charge from anions to cations, so they compare only between sites with like neighbours, and to about 0.03 electron. In our tests an imbalance of under 0.2 electron followed the gradient poorly.", "The remaining notes are on the crystal's structure and ground state.", "The magnetic order is undecided, since the lowest states are too close to rank with confidence."]}, "run_times": {"this_property": ["Our DFT code, r²SCAN single point with electric field gradients, 2 runs (8 atoms, spin-polarised): 45 s (1,568 k-points) and 2.0 min (3,456 k-points) on 16 vCPUs (Intel Xeon).", "Our DFT code, r²SCAN single point (8 atoms, 2,400 k-points, spin-polarised): 58 s on 16 vCPUs (Intel Xeon).", "Together these used 59 vCPU-minutes."]}}